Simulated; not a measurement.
{"material": "amorphous SiO₂/largely crystalline HfO₂ with an oxide layer of 50% Sn and 50% Sr", "family": "dipole layers between amorphous silica and largely crystalline hafnia", "design": {"dopant": "Sr", "codopant": "Sn", "share": 50}, "added_cations_1e14_per_cm2": {"Sn": 3.63, "Sr": 3.63}, "method": "Learned potentials made this structure. NEP89 quenched the two films, and PET-MAD relaxed them, and then, with every mass set to 25 u, melted the middle of the stack at 5000 K, held it at 3200 K for 4.5 ps, cooled it to 1400 K in 9 ps and then to 100 K, and relaxed it. r²SCAN at 500 eV (PAW, Γ point, dipole correction) then relaxed it for up to 12 steps, towards 0.12 eV/Å. Atoms tagged 0 stayed where the potentials put them, and those tagged 2 moved as one body. The undoped stacks' and crystalline oxides' values were calculated beforehand in the DFT code, with the same PAW files. A threshold shift is the vacuum step of a blank, which is the same stack with a layer of HfO₂, less this stack's.", "check_against_measurements": "This method missed its check: for six elements, differences between mean shifts were 0.32 V off, where 0.25 was allowed and predicting no change gives 0.44. That supports a large change's direction, and not its size. The other quantities are unchecked. No measured shift was compared for Sn. Measured with Sr alone, in other stacks: the most negative of five caps of unknown dose (Kirsch et al., Applied Physics Letters, 2008), whose shifts were 0.25 to 0.6 V in size (Sivasubramani et al., VLSI Symposium 2007).", "limits": "There is no silicon channel, gate metal or fixed charge, and the layer was put at the interface by hand. The potentials have no explicit long-range electrostatics. PET-MAD's energies favour large dipoles more than r²SCAN's do, so it probably exaggerates differences between layers. The slab's free faces can set its gap. The melt's height is fixed by an assumed volume for each oxide, which the added thickness mostly repeats.", "note": "This is one small glass. Its step scatters from glass to glass by 0.6 to 1.2 V, depending on the layer, so only the mean of many is a prediction. A state's shares are as the DFT code divides it among the atoms, and another division would give other shares.", "zero_of_the_shifts": "The blank only adds HfO₂ to HfO₂, which should shift nothing, yet its vacuum step lies 0.26 ± 0.05 V from that of the stack with no layer, for an unknown cause. So the zero of these shifts is unsure by about that much, and those from the blank were mostly more negative than the measured ones.", "threshold_shift_of_all_cells_V": {"mean": -0.624, "standard_error": 0.077, "cells": 123, "mean_from_the_stack_with_no_layer": -0.378}, "r2SCAN": {"vacuum_step_hafnia_less_silica_eV": -0.881, "slab_gap_eV": 1.852, "highest_filled_state_shares": {"O": 0.95, "Si": 0.04, "Hf": 0.0, "Sr": 0.01, "Sn": 0.01}, "lowest_empty_state_shares": {"O": 0.53, "Si": 0.03, "Hf": 0.03, "Sr": 0.03, "Sn": 0.38}, "threshold_shift_V": -0.173, "largest_force_left_eV_per_angstrom": 2.053, "dopants": {"Sn": {"effective_coordination_number": 4.66, "oxygen_bond_angstrom": 2.021, "share_of_its_oxygens_on_Si": 0.31, "share_of_its_oxygens_on_Hf": 0.56}, "Sr": {"effective_coordination_number": 5.23, "oxygen_bond_angstrom": 2.524, "share_of_its_oxygens_on_Si": 0.63, "share_of_its_oxygens_on_Hf": 0.32}}, "Si_O_Si_bridges": 44, "oxygens_on_one_Si": 8, "O_O_bonds": 0}, "structure_from_the_learned_potentials": {"cell_angstrom": [10.5, 10.5, 29.0], "elements": "O Si O O O Si Si Si Si O O Si O O Si O O Si O O O Si O O O O O Si Si Si O O O O O Si O Si O Si O O O Si Si O O O Si Si O O Si O Si O O O O O O Si O O Si O O O O O O Si Hf O O Hf O Hf O Hf O O Hf O Hf O O O O O Hf Hf Hf O O Hf O O O Hf O Hf O Hf O O O O Hf Hf Hf Hf O Hf O O O Hf O O O O O Hf O Hf O O O O Hf O O O O Hf O O O O O Hf O O Sr Sr O Sn O Sr O Sn O O Sn O Sr O O O O Sn O O", "tags": "00010110100001111010110111100011010001011100000110011110100001100101011122221121112222111111222122112222111122111222211221212211111221112122221111111111111111111111", "positions_angstrom": [[9.705, 2.914, 5.192], [5.353, 4.503, 6.603], [2.316, 9.972, 5.717], [9.059, 4.358, 11.869], [0.91, 6.389, 7.532], [9.982, 4.214, 15.074], [5.902, 0.318, 11.32], [0.956, 6.766, 5.933], [0.517, 7.047, 10.992], [6.154, 0.969, 7.798], [7.594, 1.298, 5.63], [10.492, 2.656, 8.342], [0.578, 3.699, 7.247], [7.491, 8.443, 10.399], [4.597, 2.769, 10.774], [1.54, 7.402, 9.778], [1.545, 10.23, 10.591], [9.18, 1.547, 5.968], [5.195, 10.129, 10.032], [6.654, 5.392, 6.223], [3.508, 3.838, 11.327], [1.542, 9.635, 12.191], [1.204, 1.643, 8.72], [9.496, 1.747, 11.809], [1.278, 5.739, 11.641], [5.038, 1.613, 11.854], [7.311, 0.889, 10.754], [7.882, 5.614, 7.229], [3.874, 9.891, 6.253], [2.011, 6.292, 8.718], [0.924, 1.056, 18.108], [6.776, 6.076, 10.093], [5.508, 2.968, 6.086], [9.819, 0.076, 16.188], [10.183, 0.298, 5.619], [0.75, 9.684, 6.182], [4.953, 0.424, 5.55], [8.011, 7.13, 9.62], [9.308, 1.839, 7.567], [1.995, 4.422, 10.998], [9.669, 0.082, 9.745], [5.96, 3.705, 10.565], [0.666, 5.363, 5.11], [6.073, 1.426, 6.233], [3.725, 6.947, 6.416], [9.153, 5.271, 6.384], [5.13, 4.514, 8.224], [2.132, 4.833, 9.404], [9.922, 3.218, 11.254], [10.303, 4.247, 5.925], [4.221, 5.457, 5.958], [1.054, 3.209, 11.433], [0.737, 0.108, 9.228], [8.714, 9.757, 12.191], [6.342, 4.688, 9.336], [3.804, 10.355, 7.817], [9.8, 3.299, 9.616], [2.442, 7.147, 5.48], [4.506, 8.368, 6.178], [0.769, 9.697, 7.815], [0.193, 8.203, 5.716], [7.485, 8.675, 12.068], [6.157, 9.667, 12.428], [7.91, 7.113, 7.879], [4.909, 0.551, 8.767], [0.576, 8.253, 12.046], [7.689, 4.542, 8.45], [4.311, 1.971, 9.392], [3.37, 6.848, 8.012], [3.006, 9.342, 12.69], [9.518, 6.824, 10.238], [8.851, 0.463, 11.103], [0.939, 6.61, 23.451], [0.931, 2.608, 21.883], [0.939, 5.133, 22.067], [4.437, 1.356, 23.464], [8.017, 1.101, 18.033], [2.564, 10.278, 18.214], [2.689, 5.459, 23.884], [0.936, 2.276, 19.767], [0.984, 3.773, 18.457], [8.099, 6.303, 18.23], [6.186, 4.019, 22.357], [6.189, 0.208, 23.89], [0.935, 1.353, 23.463], [7.935, 10.386, 22.069], [6.176, 3.733, 20.247], [2.766, 3.762, 20.253], [2.677, 9.039, 20.129], [9.664, 9.041, 20.179], [6.286, 5.085, 18.584], [4.369, 2.381, 19.688], [7.937, 6.609, 23.454], [4.434, 7.857, 21.876], [0.937, 10.388, 22.062], [9.773, 5.016, 18.648], [2.686, 2.65, 23.838], [7.932, 2.609, 21.878], [2.745, 4.728, 16.548], [9.713, 10.348, 18.27], [6.19, 7.899, 23.831], [7.936, 1.358, 23.462], [4.438, 10.384, 22.075], [2.687, 4.018, 22.362], [7.919, 3.786, 18.323], [6.04, 1.244, 19.554], [9.663, 1.214, 19.901], [4.538, 3.846, 18.244], [6.187, 9.271, 22.359], [9.686, 9.274, 22.348], [6.307, 10.273, 18.085], [2.648, 5.085, 18.662], [6.208, 9.014, 20.199], [4.438, 6.604, 23.459], [2.681, 7.902, 23.829], [9.679, 2.654, 23.84], [7.933, 7.859, 21.869], [0.947, 7.685, 19.752], [1.006, 6.298, 18.202], [9.688, 5.464, 23.881], [4.436, 5.133, 22.068], [0.771, 0.04, 13.329], [9.687, 7.904, 23.819], [4.446, 7.792, 19.696], [4.434, 2.605, 21.878], [2.686, 9.27, 22.354], [6.183, 6.54, 19.93], [3.826, 1.479, 17.702], [7.947, 9.03, 18.154], [9.644, 3.715, 20.261], [7.982, 7.729, 19.74], [9.688, 0.21, 23.879], [6.187, 5.458, 23.882], [9.785, 4.929, 16.607], [4.34, 6.364, 18.086], [7.904, 2.342, 19.709], [2.682, 0.207, 23.882], [0.857, 8.976, 18.206], [7.936, 5.136, 22.066], [0.939, 7.858, 21.865], [6.184, 2.65, 23.833], [9.685, 4.021, 22.363], [2.268, 9.99, 16.178], [0.467, 5.234, 14.385], [1.293, 7.031, 15.637], [7.964, 1.78, 15.701], [10.266, 2.6, 15.16], [0.928, 0.784, 15.191], [9.742, 6.511, 20.07], [7.125, 5.045, 12.721], [6.368, 5.638, 16.54], [4.475, 5.731, 15.973], [4.918, 3.873, 15.189], [6.109, 0.187, 16.212], [8.222, 6.348, 15.919], [4.451, 9.244, 18.21], [4.279, 9.61, 14.642], [8.345, 4.364, 14.734], [2.602, 1.86, 14.915], [2.738, 6.547, 20.062], [2.713, 1.193, 19.927], [3.598, 2.845, 16.252], [7.428, 7.38, 12.939], [3.702, 7.279, 15.172]]}, "structure_after_r2SCAN": {"cell_angstrom": [10.5, 10.5, 29.0], "elements": "O Si O O O Si Si Si Si O O Si O O Si O O Si O O O Si O O O O O Si Si Si O O O O O Si O Si O Si O O O Si Si O O O Si Si O O Si O Si O O O O O O Si O O Si O O O O O O Si Hf O O Hf O Hf O Hf O O Hf O Hf O O O O O Hf Hf Hf O O Hf O O O Hf O Hf O Hf O O O O Hf Hf Hf Hf O Hf O O O Hf O O O O O Hf O Hf O O O O Hf O O O O Hf O O O O O Hf O O Sr Sr O Sn O Sr O Sn O O Sn O Sr O O O O Sn O O", "tags": "00010110100001111010110111100011010001011100000110011110100001100101011122221121112222111111222122112222111122111222211221212211111221112122221111111111111111111111", "positions_angstrom": [[9.705, 2.914, 5.192], [5.353, 4.503, 6.603], [2.316, 9.972, 5.717], [8.867, 4.383, 11.811], [0.91, 6.389, 7.532], [10.04, 4.902, 14.203], [6.006, 0.245, 11.265], [0.956, 6.766, 5.933], [0.61, 7.04, 11.081], [6.154, 0.969, 7.798], [7.594, 1.298, 5.63], [10.492, 2.656, 8.342], [0.578, 3.699, 7.247], [7.626, 8.304, 10.624], [4.625, 2.707, 10.794], [1.549, 7.379, 9.795], [1.856, 10.151, 10.296], [9.18, 1.547, 5.968], [5.289, 10.085, 9.985], [6.654, 5.392, 6.223], [3.494, 3.724, 11.328], [1.821, 9.759, 11.881], [1.204, 1.643, 8.72], [9.384, 1.865, 11.915], [1.522, 5.772, 11.655], [5.175, 1.552, 11.839], [7.436, 0.762, 10.725], [7.882, 5.614, 7.229], [3.874, 9.891, 6.253], [2.011, 6.292, 8.718], [1.19, 1.821, 17.194], [6.778, 6.069, 10.083], [5.508, 2.968, 6.086], [10.088, 0.731, 15.338], [10.183, 0.298, 5.619], [0.75, 9.684, 6.182], [4.953, 0.424, 5.55], [8.093, 7.067, 9.659], [9.308, 1.839, 7.567], [2.034, 4.4, 10.974], [9.852, 0.082, 9.902], [5.95, 3.691, 10.547], [0.666, 5.363, 5.11], [6.073, 1.426, 6.233], [3.725, 6.947, 6.416], [9.153, 5.271, 6.384], [5.13, 4.514, 8.224], [2.155, 4.817, 9.389], [9.824, 3.295, 11.237], [10.303, 4.247, 5.925], [4.221, 5.457, 5.958], [0.954, 3.316, 11.421], [0.825, 0.106, 9.165], [8.873, 9.813, 12.331], [6.339, 4.672, 9.314], [3.804, 10.355, 7.817], [9.75, 3.266, 9.609], [2.442, 7.147, 5.48], [4.506, 8.368, 6.178], [0.769, 9.697, 7.815], [0.193, 8.203, 5.716], [7.68, 8.722, 12.213], [6.284, 9.618, 12.409], [7.91, 7.113, 7.879], [4.909, 0.551, 8.767], [0.812, 8.348, 12.02], [7.689, 4.542, 8.45], [4.3, 1.932, 9.422], [3.37, 6.848, 8.012], [3.255, 9.503, 12.423], [9.597, 6.77, 10.289], [8.982, 0.489, 11.193], [1.17, 7.364, 22.538], [1.161, 3.361, 20.97], [1.169, 5.887, 21.154], [4.668, 2.11, 22.55], [8.266, 1.914, 17.124], [2.802, 10.988, 17.46], [2.919, 6.213, 22.97], [1.173, 3.035, 18.883], [1.171, 4.529, 17.565], [8.445, 7.197, 17.024], [6.417, 4.773, 21.444], [6.419, 0.961, 22.977], [1.166, 2.106, 22.55], [8.165, 11.14, 21.156], [6.378, 4.498, 19.317], [3.016, 4.503, 19.306], [2.932, 9.772, 19.211], [9.869, 9.793, 19.27], [6.455, 5.774, 17.694], [4.612, 3.107, 18.828], [8.168, 7.362, 22.541], [4.664, 8.61, 20.963], [1.168, 11.142, 21.149], [10.024, 5.779, 17.758], [2.916, 3.403, 22.924], [8.163, 3.363, 20.964], [2.921, 5.297, 15.673], [9.943, 11.106, 17.459], [6.42, 8.653, 22.918], [8.167, 2.111, 22.548], [4.668, 11.138, 21.161], [2.918, 4.771, 21.448], [8.174, 4.664, 17.445], [6.309, 2.013, 18.721], [9.909, 1.971, 19.023], [4.828, 4.493, 17.25], [6.417, 10.024, 21.446], [9.917, 10.027, 21.434], [6.54, 11.054, 17.271], [2.821, 5.826, 17.773], [6.442, 9.766, 19.251], [4.668, 7.357, 22.545], [2.911, 8.656, 22.915], [9.91, 3.407, 22.926], [8.163, 8.612, 20.956], [1.162, 8.416, 18.882], [1.231, 7.052, 17.328], [9.919, 6.218, 22.968], [4.667, 5.886, 21.155], [1.013, 0.346, 12.791], [9.918, 8.658, 22.905], [4.678, 8.517, 18.8], [4.664, 3.359, 20.965], [2.916, 10.024, 21.44], [6.483, 7.292, 18.931], [4.135, 2.106, 16.86], [8.195, 9.843, 17.254], [9.874, 4.466, 19.341], [8.211, 8.522, 18.814], [9.919, 0.963, 22.966], [6.418, 6.211, 22.969], [10.126, 5.77, 15.687], [4.535, 7.021, 17.207], [8.165, 3.134, 18.806], [2.913, 0.961, 22.969], [1.07, 9.752, 17.398], [8.167, 5.89, 21.153], [1.17, 8.612, 20.952], [6.414, 3.404, 22.919], [9.916, 4.775, 21.449], [2.482, 10.604, 15.425], [-0.18, 6.34, 13.396], [1.44, 8.049, 14.562], [8.306, 2.129, 14.63], [10.632, 3.409, 14.287], [1.241, 1.433, 14.487], [9.888, 7.25, 19.124], [6.786, 5.139, 12.559], [6.476, 6.419, 15.636], [4.558, 6.379, 15.154], [5.079, 4.6, 14.214], [6.381, 0.875, 15.364], [8.329, 6.754, 15.113], [4.694, 9.934, 17.28], [4.56, 10.199, 14.28], [8.322, 4.772, 14.353], [2.869, 2.504, 14.119], [2.96, 7.286, 19.167], [2.942, 1.936, 19.068], [3.918, 3.483, 15.429], [7.704, 7.546, 13.321], [3.794, 7.87, 14.313]]}, "run_times": ["melt and quench of 2 cells with the learned potential PET-MAD, 64 runs (164 atoms): 2,154 to 6,388 s each on 4 vCPUs (AMD EPYC, Intel Xeon).", "r²SCAN relaxation, 127 runs (164 atoms): 113 to 1,072 s each on 16 vCPUs (AMD EPYC, Intel Xeon).", "HSE06 single point, 3 runs (164 atoms): 432 to 1,224 s each on 16 vCPUs (AMD EPYC, Intel Xeon)."]}